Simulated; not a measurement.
{"formula": "Ag2Au3F6", "space_group": "R-3c", "property": "orbital make-up of the electronic states", "method": {"name": "r²SCAN, with Löwdin's projections of the states", "program": "our DFT code", "known_error": "In our tests on 61 crystals, our DFT code and VASP agreed within 0.05 eV on a centre and 1 point on a share nine times in ten, but another choice of orbitals often changes a share by 10 to 60% of itself, and typically moves a centre by 0.1 eV, or by 0.3 for an early metal's d and 0.7 for a metal's p."}, "notes": ["Our DFT code projects the states on free atoms' orbitals, made orthogonal by Löwdin's method, and our own script averages over energy, so counts and shares are approximate.", "A shell's centre is the mean energy of the middle 80% of its filled states, over all its element's atoms, and its marks are the means around their 10% and 90% points. Its count includes its share of the bonds, so a formally empty shell has one too.", "What a shell has below the lowest energy that is counted, as in the 2s bands of N, O and F, is left out, so its count can be short.", "Energies are from the Fermi level, and states are counted down to −12 eV. A shell may have gaps between its marks, so its centre is a mean and needn't be a level. Weight in a distant band can pull a mark far out, and the centre too.", "Densities of states are of both spins, and are converged to about 5%, except beside narrow peaks and in dips. Those at the Fermi level are averaged over about 0.1 eV, so beside a steep edge they take in its tail.", "The rest of the states lies in shells that aren't named, such as most elements' outer s, or in no orbital, as between the atoms. Most metals' empty p shells aren't projected on, so their neighbours' counts and shares take in part of that weight.", "These states are calculated without spin–orbit coupling, which would split Au 5d."], "structure": {"cell": {"a": 5.223, "c": 43.402}, "sites": [["Ag", "12c", 0, 0, 0.1667], ["Au", "18e", 0.3346, 0, 0.25], ["F", "36f", -0.0001, 0.3324, 0.8707]], "relaxed_in": "r²SCAN", "starting_structure": "a calculated one from the Alexandria database"}, "values": {"filled_shells": {"Ag 4d": {"electrons_per_atom": 9.8, "centre_eV": -1.73, "lower_mark_eV": -3.7, "upper_mark_eV": -0.8}, "Au 5d": {"electrons_per_atom": 9.4, "centre_eV": -3.4, "lower_mark_eV": -5.8, "upper_mark_eV": -1.5}, "F 2p": {"electrons_per_atom": 5.6, "centre_eV": -4.48, "lower_mark_eV": -6.6, "upper_mark_eV": -1.7}}, "states_at_the_fermi_level_per_eV_per_atom": 0.41, "mean_states_per_eV_per_atom_in_ranges_from_the_fermi_level": {"−1.5 to 0 eV": 0.9, "−0.3 to 0 eV": 0.3, "0 to 0.3 eV": 0.3, "0 to 1.5 eV": 0.073}, "shares_at_the_fermi_level_percent": {"Au 5d": 52, "F 2p": 22, "Ag 4d": 13, "the rest": 13}, "states_at_the_fermi_level_per_eV_per_atom_of_its_element": {"Ag 4d": 0.29, "Au 5d": 0.78, "F 2p": 0.16}}, "ground_state": {"method": "r²SCAN", "program": "our DFT code", "energy_above_hull_meV_per_atom": 82, "magnetic_order": "none"}, "notes_on_the_results": {"notes": ["Within 1.5 eV of the Fermi level the density of states, per eV and atom and averaged over about 0.1 eV, is highest (1.71) at −1.20 eV. It stays above half of that from −2.93 to −0.63 eV, which reaches beyond those 1.5 eV. Unaveraged, it is under 0.002, as in a gap or a very light band, from about +0.33 to +0.98 eV.", "The remaining notes are on the crystal's structure and ground state.", "The ground state's Fermi level lies about 0.3 eV below a gap of about 0.6 eV, with 2 holes between them for every 22 atoms."]}, "run_times": {"this_property": ["Our DFT code, r²SCAN single point with density of states (22 atoms, 8×8×8 k-mesh, 15×15×15 k-mesh for the density of states): 90 s on 16 vCPUs (AMD EPYC)."]}}